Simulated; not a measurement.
{"conductor": "NiSi2 (fluorite)", "grain_boundary": "asymmetric 48.2° boundary (5 -7 1)/(-1 -1 1) (Σ15)", "series": ["Asymmetric high-angle grain boundaries in NiSi2 (fluorite)", "The asymmetric 48.2° boundary (5 -7 1)/(-1 -1 1) (Σ15) in cubic conductors"], "method_of_the_energies": "Plane-wave PAW DFT in our DFT code, at 0 K, without vibrations or spin–orbit coupling. The periodic cell has 153 atoms, and two boundaries about 16 Å apart, which an inversion makes alike. r²SCAN relaxed its atoms (to 0.015 eV/Å, on a coarser mesh, and without the program's test for saddles) and its third vector. The energies are single points on a mesh of 32 k-points in the whole zone, in a single layer along the normal, with a Gaussian smearing of 0.15 eV extrapolated to none, and with the search for lower electronic states on. Those in PBEsol and RPBE are on r²SCAN's structures, scaled evenly to each method's own bulk volume. The plane waves fade out smoothly around 480 eV in r²SCAN, 450 eV in PBEsol and 450 eV in RPBE. The boundary's energy is the excess over the perfect crystal, on the same k-points in the plane, so that much of their error cancels.", "method_of_the_resistance": "Landauer transmission at zero bias between two semi-infinite perfect crystals, from plane-wave PAW DFT in our DFT code, in r²SCAN, PBEsol and LAK (the meta-GGA of Lebeda, Aschebrock and Kümmel), all on one structure. The junction's potential comes from a slab of 221 atoms, with about 15 Å or more of each crystal, k-points that span 38 Å or more, a Gaussian smearing of 0.1 eV and no search for lower electronic states. Each crystal's potential comes from a bulk run of its own. The plane waves fade out smoothly around 480 eV in r²SCAN, 360 eV in PBEsol and 570 eV in LAK. The conductance per area, G, is averaged over the electrons' energies at 300 K, with the atoms at rest, and is summed over 82 inequivalent k-points in r²SCAN, on a fixed mesh of 16×10. With G₁ and G₂ the perfect crystals' ballistic conductances, the specific resistance is 1/G − (1/G₁ + 1/G₂)/2, a formula that takes the arriving electrons' directions to be randomised. 1 fΩ m² is 10⁻¹⁵ Ω m². The junction is one boundary of the periodic cell, cut midway to the next on each side, and not relaxed again. The program's second, refined self-consistent run was left out.", "structure_found_by": "Learned potentials only proposed the structures. 4 independent searches, and one more from their best, made 23,632 trials on the learned PET-MAD-XS, many with annealing, that varied the grains' slide and the boundary's number of atoms, and exchanged unlike atoms, at the crystal's own composition. The learned PET-MAD ranked the best, and another learned potential annealed the lowest again. r²SCAN relaxed 17 candidates, and this is the lowest that ended soundly, as the relaxation's mesh ranked them. No larger repeat was tried, and the search kept the boundary to a layer about 10 Å thick.", "tests": "These tests began from our usual meshes, which have a single layer of k-points along the normal. We tested one randomly drawn high-angle boundary in each of nine conductors, in r²SCAN. Grains about 1.7 times as thick changed the energy by at most 3%. Outside MoSi2, they changed the resistance by 4% in Cu and by under 2% in the rest. In six, 18 Å of each crystal in place of 11, and a finer sum over k-points, each changed the resistance by under 1%. MoSi2's changed by 7% with a longer slab and by 2% with a finer sum. Searches twice as long, from other seeds, changed the energy by at most 1.9% for eight boundaries in elemental metals and eight in compounds, but two of their resistances by 5 and 9%. For one boundary each in CoAl, RhAl, IrAl, NiSi and NiSi2, 22 Å of each crystal in place of 15 changed the resistance by at most 0.4%, though a crystal's potential had strayed by up to 0.5 eV. On 15 ordered grain boundaries in 11 conductors, 25 Å of each crystal in the slab changed the resistance by at most 0.5%. As a second code, SIESTA with TBtrans repeated 21 of our smaller general boundaries and faults in PBEsol, on the same structures and by the same formula. Of those, 9 had guests, and all were drawn at random. Our DFT code's whole resistance differed from SIESTA's by a median 0.9%, and by at most 19%.", "lab_check": "We found no usable measurement of the resistance of a boundary or fault in such a compound. On elemental metals' clean boundaries this method missed its lab check, as in earlier studies, since real polycrystals resisted up to several times as much. These energies haven't been compared with measurements.", "geometry": {"chosen": "At random, from the boundaries with unlike planes on the two sides that fit a small periodic cell, are turned by over 15° and lie over 10° from a symmetric one, leaving out those near Σ3 to Σ11. It stands for a general boundary, but isn't a draw from a real film's.", "lower grain": {"plane": "(5 -7 1)", "along_x": "[-1 -1 -2]"}, "upper grain": {"plane": "(-1 -1 1)", "along_x": "[-1 -1 -2]"}, "disorientation_deg": 48.2, "that_smallest_equivalent_rotation's_axis_from_the_boundary's_normal_deg": 39, "sigma": 15, "largest_strain_of_either_grain_in_the_plane_percent": 0.0, "r²SCAN_lattice_constants_A": [5.386, 5.386, 5.386]}, "doubts": ["Some of these results are doubtful; see the notes after them."], "energy_J_m2": {"r²SCAN": 0.95, "PBEsol": 0.95, "RPBE": 0.81}, "resistance": {"r²SCAN": {"specific_resistance_fOhm_m2": 3.97, "conductance_per_fOhm_m2": 0.1733, "perfect_crystal's_ballistic_conductance_per_fOhm_m2": {"lower grain": 0.542, "upper grain": 0.571}, "percent_of_channels_reflected": {"lower grain": 68.0, "upper grain": 69.7}, "percent_that_must_reflect_for_want_of_a_channel_at_the_same_wavevector_of_this_cell": {"lower grain": 6.0, "upper grain": 11.0}, "change_in_the_resistance_on_every_other_k_point_percent": 1.2}, "PBEsol": {"specific_resistance_fOhm_m2": 3.18, "conductance_per_fOhm_m2": 0.2056, "perfect_crystal's_ballistic_conductance_per_fOhm_m2": {"lower grain": 0.58, "upper grain": 0.611}, "percent_of_channels_reflected": {"lower grain": 64.6, "upper grain": 66.4}, "percent_that_must_reflect_for_want_of_a_channel_at_the_same_wavevector_of_this_cell": {"lower grain": 6.0, "upper grain": 10.0}, "change_in_the_resistance_on_every_other_k_point_percent": 2.3}, "LAK": {"specific_resistance_fOhm_m2": 4.48, "conductance_per_fOhm_m2": 0.1577, "perfect_crystal's_ballistic_conductance_per_fOhm_m2": {"lower grain": 0.525, "upper grain": 0.552}, "percent_of_channels_reflected": {"lower grain": 70.0, "upper grain": 71.4}, "percent_that_must_reflect_for_want_of_a_channel_at_the_same_wavevector_of_this_cell": {"lower grain": 6.0, "upper grain": 11.0}, "change_in_the_resistance_on_every_other_k_point_percent": -0.2}}, "its_range_across_methods_as_percent_of_their_mean": 33.5, "resistivity_that_one_such_boundary_across_a_line_every_10_nm_would_add_uOhm_cm": {"r²SCAN": 39.7, "PBEsol": 31.8, "LAK": 44.8}, "resistance_over_that_of_a_wall_that_scatters_every_electron_at_random": {"r²SCAN": 2.2, "PBEsol": 1.9, "LAK": 2.4}, "copper_by_the_same_methods": {"of": "the same boundary", "specific_resistance_fOhm_m2": {"r²SCAN": 0.229, "PBEsol": 0.229, "LAK": 0.236}, "this_one's_over_that": {"r²SCAN": 17, "PBEsol": 14, "LAK": 19}}, "another_form_of_this_boundary": {"about": "In r²SCAN, the highest form on which one of the searches ended, as the relaxation's mesh ranked them.", "energy_J_m2": 0.97, "specific_resistance_fOhm_m2": 3.58}, "the_boundary": {"about": "In r²SCAN, against the perfect crystal with as many atoms. An atom is disturbed if its dozen or so nearest neighbours lie, as a root mean square, over 0.23 Å from their places on either side, where one of the wrong element counts as missing.", "repeat's_area_A2": 62.8, "excess_volume_A3_per_A2": 0.4, "disturbed_atoms_per_nm2": 54.1, "thickness_of_their_layer_A": 7.0, "change_in_pairs_within_2.51_A_per_nm2": {"Si–Si": 11.1, "Si–Ni": -17.5, "Ni–Ni": 0.0}, "shortest_distances_A": {"Si–Si": {"here": 2.32, "in_the_bulk": 2.69}, "Si–Ni": {"here": 2.25, "in_the_bulk": 2.33}, "Ni–Ni": {"here": 2.66, "in_the_bulk": 3.81}}, "roomiest_hole's_distance_to_its_atoms_A": {"here": 2.56, "in_the_bulk": 2.33}}, "structure": {"repeat_in_the_plane_A": [[6.5966, 0.0, 0.0], [3.2983, 9.5214, 0.0]], "lower_crystal": {"fills_the_heights_below_A": 0.0, "vectors_A": [[-6.5966, 0.0, 0.0], [-3.2983, -9.5214, 0.0], [2.1989, -3.0468, 0.6219]], "atoms_A": [["Ni", -0.55, -6.284, 0.311], ["Si", -2.749, -5.522, 0.155], ["Si", -7.146, -3.999, -0.155]]}, "atoms_between_A": [["Si", 7.145, 3.996, 0.135], ["Ni", 2.747, 3.229, 0.249], ["Si", 4.944, 2.473, 0.441], ["Si", 2.75, 0.958, 0.752], ["Ni", 4.936, 0.2, 0.935], ["Si", 3.83, 8.953, 1.072], ["Si", 8.232, 7.45, 1.465], ["Ni", 3.836, 6.688, 1.577], ["Si", 6.032, 5.933, 1.766], ["Si", 3.844, 4.396, 1.975], ["Ni", 6.031, 3.629, 2.139], ["Si", 1.631, 2.872, 2.283], ["Si", 6.031, 1.357, 2.627], ["Ni", 1.621, 0.587, 2.729], ["Si", 7.108, 9.346, 2.946], ["Si", 4.922, 7.836, 3.314], ["Ni", 7.111, 7.093, 3.495], ["Si", 2.726, 6.321, 3.618], ["Si", 7.108, 4.801, 3.871], ["Ni", 2.735, 4.031, 3.937], ["Si", 4.923, 3.262, 4.195], ["Si", 2.735, 1.744, 4.408], ["Ni", 4.902, 0.969, 4.589], ["Si", 0.492, 0.224, 4.768], ["Si", 8.17, 8.256, 5.249], ["Ni", 3.791, 7.492, 5.274], ["Si", 6.032, 6.742, 5.656], ["Si", 3.813, 5.186, 5.781], ["Ni", 5.992, 4.416, 5.826], ["Si", 1.619, 3.698, 5.918], ["Ni", 1.626, 1.374, 6.33], ["Si", 5.999, 2.132, 6.386], ["Si", 3.908, 0.808, 6.742], ["Si", 4.898, 8.668, 6.981], ["Si", 2.68, 7.123, 7.306], ["Ni", 7.117, 8.078, 7.329], ["Ni", 2.593, 4.86, 7.65], ["Si", 6.749, 4.314, 7.949], ["Si", 2.605, 2.594, 7.961], ["Si", 7.43, 6.317, 8.896], ["Si", 4.073, 0.307, 9.188], ["Si", 3.913, 8.072, 9.204], ["Si", 7.174, 2.222, 9.276], ["Si", 3.937, 4.118, 9.371], ["Ni", 6.167, 7.966, 9.921], ["Ni", 2.842, 6.04, 10.022], ["Ni", 6.081, 4.096, 10.143], ["Ni", 6.157, 0.358, 10.148], ["Ni", 2.842, 2.157, 10.162], ["Si", 5.068, 6.092, 10.725], ["Si", 8.347, 7.946, 10.768], ["Si", 1.757, 0.283, 10.808], ["Si", 1.723, 4.13, 10.846], ["Si", 5.022, 2.206, 10.87], ["Si", 6.138, 7.925, 12.266], ["Si", 2.84, 6.026, 12.319], ["Si", 6.133, 4.139, 12.402], ["Si", 6.142, 0.327, 12.404], ["Si", 2.834, 2.2, 12.424], ["Ni", 8.316, 7.919, 13.123], ["Ni", 5.025, 6.057, 13.129], ["Ni", 1.752, 0.276, 13.174], ["Ni", 1.753, 4.119, 13.179], ["Ni", 5.038, 2.228, 13.218], ["Si", 7.223, 6.022, 13.917], ["Si", 3.917, 7.923, 13.928], ["Si", 3.94, 0.304, 13.931], ["Si", 7.251, 2.204, 13.933], ["Si", 3.946, 4.143, 13.94], ["Si", 5.023, 6.033, 15.467], ["Si", 8.311, 7.914, 15.469], ["Si", 1.744, 4.118, 15.488], ["Si", 1.734, 0.288, 15.489], ["Si", 5.039, 2.214, 15.516], ["Ni", 7.216, 6.004, 16.253], ["Ni", 7.258, 2.207, 16.261], ["Ni", 3.93, 0.304, 16.264], ["Ni", 3.9, 7.923, 16.266], ["Ni", 3.943, 4.126, 16.274]], "upper_crystal": {"fills_the_heights_above_A": 16.652, "vectors_A": [[-3.2983, -1.9043, 0.0], [3.2983, -1.9043, 0.0], [2.1989, 0.0, 3.1097]], "atoms_A": [["Ni", -2.666, 0.304, 16.264], ["Si", -4.865, 0.304, 15.486], ["Si", -9.263, 0.304, 13.931]]}}, "notes_on_the_results": {"doubts": ["In r²SCAN another form, within 0.02 J/m² of this one, resists 10% less."]}, "run_times": ["r²SCAN relaxation of the bulk, in our DFT code (3 atoms): 10 s on 16 vCPUs (AMD EPYC).", "search for the boundary's low forms, on the learned potentials PET-MAD-XS and PET-MAD, 5 runs: 5,446 to 5,462 s each on 32 vCPUs (Intel Xeon).", "anneals by molecular dynamics, and relaxations with a learned potential, and not DFT, 3 runs (144 to 153 atoms): 228 to 259 s each on one shared H100.", "r²SCAN relaxation of a form of the boundary, in our DFT code, 17 runs (144 to 159 atoms): 10 to 14 s each on one H100.", "r²SCAN single points of the grains' perfect crystals, in our DFT code, 2 runs (3 atoms): 7 to 16 s each on one H100.", "r²SCAN single point of the bicrystal, in our DFT code, 2 runs (150 to 153 atoms): 41 to 42 s each on one H100.", "PBEsol relaxation of the bulk, in our DFT code (3 atoms): 11 s on one H200.", "PBEsol single point of the bicrystal, in our DFT code (153 atoms): 23 s on one H100.", "PBEsol single points of the grains' perfect crystals, in our DFT code (3 atoms): 11 s on one H100.", "RPBE relaxation of the bulk, in our DFT code (3 atoms): 7 s on one H200.", "RPBE single point of the bicrystal, in our DFT code (153 atoms): 18 s on one H100.", "RPBE single points of the grains' perfect crystals, in our DFT code (3 atoms): 16 s on one H100.", "r²SCAN transmission in our DFT code, 2 runs (221 to 222 atoms): 77 to 87 s each on one H100.", "PBEsol transmission in our DFT code (221 atoms): 69 s on one H100.", "LAK transmission in our DFT code (221 atoms): 93 s on one H100."]}